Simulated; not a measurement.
{"formula": "FeO", "space_group": "C2/m", "property": "the gap and the moments in a hybrid functional", "method": {"name": "a hybrid functional, starting from the crystal as relaxed in r²SCAN+U (U = 2.5 eV on Fe)", "program": "dft", "settings": {"hybrid": "PBE0"}, "run_in": "PBE0", "as_run": ["The DFT code calculated the crystal as relaxed in r²SCAN+U, with no atom moved and in its magnetic order, in PBE0, which has 25% exact exchange at every range, with the rest of exchange and correlation from PBE."], "in_general": "Bands and any moments are made self-consistent in the hybrid from the ground state's magnetic order, with atoms held and without spin–orbit coupling. The less a crystal screens, the more exact exchange it needs. In our tests against 125 nonmagnetic solids' measured gaps, HSE06 was mostly nearer where PBE0 gave under 5 eV, which averaged 0.5 too wide. PBE0 was nearer above. Beyond 6.5 eV both fell short. The DFT code gives the levels and the moments, and our own scripts find the band edges among them.", "caveats": ["Real wüstite lacks some of its Fe. This is ideal FeO, starting from the slightly rhombohedral cell that was measured at 10 K."]}, "notes": ["The DFT code calculated the crystal as relaxed in r²SCAN+U, with no atom moved and in its magnetic order, in PBE0, which has 25% exact exchange at every range, with the rest of exchange and correlation from PBE."], "structure": {"cell": {"a": 5.113, "b": 3.202, "c": 3.185, "beta": 127.23}, "sites": [["Fe", "2a", 0, 0, 0], ["O", "2d", 0, 0.5, 0.5]], "relaxed_in": "r²SCAN+U (U = 2.5 eV on Fe)", "starting_structure": "a measured one from the Crystallography Open Database"}, "values": {"band_gap_by_PBE0_in_eV": 2.98}, "notes_on_the_results": {"notes": ["Band gap (PBE0): 2.98 eV, indirect. The least direct gap is 3.38 eV. That is in the zone of the magnetic cell, which is twice as large as the crystal's primitive cell and folds its bands. r²SCAN+U's own gap is 1.77 eV, and its least direct gap is 2.14 eV.", "Moments in PBE0: Fe 3.38 (3.37 before) μB, with a net moment of 0.00 μB per formula unit."]}, "run_times": {"this_calculation": ["PBE0 single point with band energies (4 atoms, 196 k-points, bands at 3 k-points, spin-polarised): 1.9 min on 16 vCPUs (Intel Xeon)."]}}